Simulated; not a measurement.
{"material": "amorphous In₅₉Ga₃₀Ge₁₁ oxide", "nominal_atomic_percent": {"Ga": 11.74, "Ge": 4.31, "In": 23.09, "O": 60.86}, "how_its_cells_were_made": "The learned potential PET-MAD-S 1.6 cooled 6 melts of about 100 atoms (starting temperature 3200 to 3700 K) at 73 to 210 K/ps, with its pressure corrected to DFT's, to 45% of their starting temperature, and then to 300 K in a few ps. VASP, in r²SCAN+rVV10 without spin, then relaxed each glass's atoms and volume at 0 K. Springs kept the hot anions from pairing. So fast a quench leaves more disorder than a real glass has, and the composition may really crystallise or unmix.", "cell": "Number 1 of 6. One cell's values scatter about the glass's.", "atoms_in_the_cell": {"Ga": 12, "Ge": 4, "In": 24, "O": 62}, "structure": {"method": "A learned potential's quench, last relaxed in r²SCAN+rVV10 by our DFT code.", "cubic_cell_side_angstrom": 10.922, "positions_angstrom": {"Ga": [[1.41, 8.75, 6.96], [7.68, 9.98, 3.82], [9.07, 5.11, 6.18], [0.98, 5.43, 8.28], [0.34, 3.15, 5.37], [5.58, 4.05, 9.79], [5.18, 1.14, 3.24], [5.31, 3.52, 4.92], [6.09, 3.73, 1.86], [1.72, 0.79, 6.47], [8.48, 9.96, 9.74], [3.01, 3.68, 3.3]], "Ge": [[4.91, 0.82, 6.52], [8.19, 3.14, 8.52], [2.51, 9.85, 2.22], [6.26, 6.54, 5.15]], "In": [[0.66, 10.19, 10.14], [3.73, 1.54, 0.32], [0.8, 2.06, 1.81], [10.55, 10.64, 3.83], [2.19, 4.4, 10.83], [2.79, 7.64, 10.56], [9.68, 0.3, 6.64], [8.36, 1.58, 0.57], [5.72, 9.84, 0.98], [4.05, 8.93, 5.02], [3.19, 3.14, 7.79], [9.44, 4.81, 0.35], [4.2, 6.47, 7.68], [9.47, 7.78, 4.99], [4.03, 6.55, 2.53], [0.01, 2.05, 9.22], [1.64, 6.1, 5.62], [8.97, 7.91, 1.21], [0.71, 5.53, 2.63], [9.21, 7.04, 8.92], [6.15, 6.99, 10.49], [7.13, 8.84, 7.22], [8.52, 2.41, 3.67], [3.94, 9.96, 8.66]], "O": [[8.12, 4.64, 7.69], [5.64, 10.42, 7.43], [5.68, 7.57, 6.51], [7.35, 10.84, 10.9], [7.97, 3.37, 1.72], [6.7, 2.67, 9.31], [1.04, 3.41, 3.6], [3.94, 2.38, 4.17], [1.94, 9.15, 8.84], [2.8, 5.05, 7.06], [0.12, 6.62, 4.33], [5.44, 2.03, 1.5], [9.18, 3.09, 10.07], [8.58, 10.15, 7.91], [6.5, 2.46, 3.99], [6.5, 10.77, 2.74], [2.97, 7.65, 6.26], [10.69, 9.4, 5.71], [4.46, 10.72, 10.45], [3.92, 10.89, 2.1], [4.89, 0.02, 4.93], [6.98, 8.22, 1.21], [7.39, 8.36, 9.24], [8.61, 0.45, 4.69], [4.44, 8.01, 9.14], [3.46, 0.92, 7.62], [1.8, 9.18, 0.74], [1.32, 0.11, 2.75], [8.85, 7.01, 6.89], [7.56, 8.77, 5.15], [2.62, 5.46, 3.83], [1.36, 3.57, 8.97], [2.4, 10.07, 6.03], [3.91, 3.2, 9.8], [9.88, 6.22, 1.84], [9.25, 9.12, 3.05], [2.49, 5.96, 9.42], [0.08, 4.72, 6.56], [9.88, 8.74, 10.33], [0.16, 1.2, 5.29], [9.76, 1.34, 2.28], [1.94, 2.59, 6.24], [0.65, 7.13, 7.36], [5.39, 5.13, 5.74], [8.16, 6.27, 10.61], [9.84, 0.48, 10.24], [7.9, 5.99, 4.76], [4.49, 7.82, 0.9], [2.86, 8.54, 3.31], [9.3, 2.12, 7.66], [0.58, 0.44, 7.94], [5.64, 5.61, 8.88], [2.31, 6.09, 1.25], [2.77, 3.05, 1.53], [1.53, 1.19, 10.82], [0.33, 3.95, 0.98], [5.23, 2.54, 6.61], [5.31, 7.46, 3.94], [10.58, 5.65, 9.56], [5.72, 4.9, 0.49], [9.45, 3.63, 4.99], [4.94, 4.58, 3.06]]}}, "density": {"method": "The volume that VASP's r²SCAN+rVV10 gave after the learned potential's quench.", "known_error": "It was 4% from the measured density (root mean square) in 45 oxide glasses and dense films.", "g_per_cm3": 6.21}, "thermal_conductivity": {"method": "Calculated by the harmonic theory of Allen and Feldman, in r²SCAN+rVV10 without spin, by our plane-wave PAW DFT code. That relaxed the cell's atoms again at its volume, to 0.003 eV/Å, and found its force constants by perturbation theory, at 500 eV and Γ. They were interpolated to 4×4×4 wavevectors, with the long-ranged forces of the Born charges. A mode's diffusivity sums its couplings to the others by the heat flux, and we gave that sum's delta function a Gaussian's standard deviation of 1 meV, which is four spacings of the lower half of the modes. The modes have Bose–Einstein statistics, and the structure is frozen at every temperature. Anharmonicity, the long free paths of sound waves, any electrons' heat and a film's interfaces are left out.", "known_error": "It usually reads low, and it failed its check on films. For about 55 bulk oxide glasses at room temperature, it gave a median 0.8 of the measured value, and 0.65 to 1.1 for eight in ten. About a quarter of those were measured as diffusivities, which we multiplied by our own heat capacities. For 19 oxide and nitride films the median was 0.8 too, but that range was 0.5 to 1.6, and it predicted the changes between one laboratory's films no better than assuming none. In–Zn and In–Ga–Zn oxides read 0.45 to 0.75, and no oxide of Hf or Zr could be checked. Other temperatures are nearly unchecked, and the cold values can be much lower still, as Si₃N₄'s was at 100 K.", "at_300_k_w_per_m_k": 0.784, "along_x_y_and_z_at_300_k_w_per_m_k": [0.749, 0.839, 0.764], "by_temperature_w_per_m_k": {"100 K": 0.436, "150 K": 0.578, "200 K": 0.674, "250 K": 0.739, "300 K": 0.784, "400 K": 0.838, "500 K": 0.868, "600 K": 0.885}}, "dielectric_response": {"method": "Perturbation theory in r²SCAN+rVV10 by our DFT code, on a shifted 2×2×2 mesh, with the ions' part from the harmonic modes at Γ. One soft mode can dominate that part in a cell.", "known_error": "These weren't themselves checked against measurements. In 356 oxide cells both constants were a median 2% above those of a method in VASP, whose static constant erred by about 25% against measured oxides. That one was 1.6 to 1.8 times too high for five of nine films with much La or Zr, and only 0.4 to 0.6 of the four highest measured constants, those of Nb₂O₅, SrTa₂O₆, LaLuO₃ and a bismuth borate.", "electronic_dielectric_constant": 4.06, "static_dielectric_constant": 13.6, "mean_born_charges_e": {"Ga": 3.01, "Ge": 3.33, "In": 3.27, "O": -2.06}}, "notes_on_the_results": {"remarks": ["1 of the 6 melts showed Bragg peaks at first, and ended amorphous only when cooled again, faster."]}, "run_times": ["r²SCAN+rVV10 relaxation, perturbation theory with a field and Allen–Feldman sums in our DFT code (102 atoms): 684 s on 16 vCPUs (AMD EPYC)."]}